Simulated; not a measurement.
{"formula": "CoSn3(PO4)4", "space_group": "Pm", "property": "magnetic ground state among collinear orders", "method": {"name": "r²SCAN+U (U = 2.3 eV on Co)", "program": "dft", "known_error": "On oxides and halides with a U in our tests, it told rightly whether a magnet has a net moment or is an antiferromagnet in 158 of 184, missed measured ordered moments by 0.3 μB on average, and gave an order to 10 of 11 that really have none. Its competing phases and elements may have used any of our builds. Put on one zero, their energies agreed within 0.13 meV per atom in nine of ten, but about one magnetic run in fifty ended in another state."}, "notes": ["The moments are spins alone, and a site's is that within a sphere whose radius is about 0.4 of its atom's shortest bond.", "The values with spin–orbit coupling rest on a further run, with no atom moved and the spins started along c. All the others leave it out.", "In our tests on oxides, the gap in r²SCAN with a U missed measured ones by 0.5 eV on average, and was about as often too wide as too narrow."], "caution": "Some of these results are doubtful; see the notes after them.", "values": {"magnetic_order": "antiferromagnetic", "kind_of_order_is_decided_in_this_method": true, "net_moment_μB_per_formula_unit": 0.0, "site_moments_μB": {"Co": [2.62, -2.62]}, "with_spin_orbit": {"sizes_of_spin_moments_μB": {"Co": 2.62}}, "without_it_on_the_same_k_points": {"sizes_of_spin_moments_μB": {"Co": 2.62}}, "list_of_orders": [{"order": "the ground state's order (spins opposed in none of the Co–Co pairs at 5.00 Å, all at 6.04 Å and none at 10.15 Å)", "energy_meV_per_magnetic_atom": -2.3}, {"order": "spins opposed in none of the Co–Co pairs at 5.00 Å, all at 6.04 Å and all at 10.15 Å", "energy_meV_per_magnetic_atom": -2.3}, {"order": "spins opposed in all of the Co–Co pairs at 5.00 Å, all at 6.04 Å and all at 10.15 Å", "energy_meV_per_magnetic_atom": -2.1}, {"order": "spins opposed in all of the Co–Co pairs at 5.00 Å, all at 6.04 Å and none at 10.15 Å", "energy_meV_per_magnetic_atom": -2.1}, {"order": "parallel spins", "energy_meV_per_magnetic_atom": 0}]}, "structure": {"cell": {"a": 4.999, "b": 6.038, "c": 10.146, "beta": 89.97}, "sites": [["Co", "1a", 0.0371, 0, -0.0019], ["Sn", "1a", 0.3701, 0, 0.4882], ["Sn", "1b", 0.5318, 0.5, 0.0586], ["Sn", "1b", 0.8734, 0.5, 0.5595], ["P", "1a", 0.5638, 0, 0.1834], ["P", "1a", 0.7811, 0, 0.6816], ["P", "1b", 0.0988, 0.5, 0.8825], ["P", "1b", 0.3521, 0.5, 0.3494], ["O", "1a", 0.0559, 0, 0.613], ["O", "1a", 0.2672, 0, 0.1623], ["O", "1a", 0.6305, 0, 0.3329], ["O", "1a", 0.8108, 0, 0.8279], ["O", "1b", 0.156, 0.5, 0.7387], ["O", "1b", 0.2609, 0.5, 0.2048], ["O", "1b", 0.6508, 0.5, 0.3572], ["O", "1b", 0.7947, 0.5, 0.9092], ["O", "2c", 0.24, 0.3016, 0.9553], ["O", "2c", 0.2209, 0.296, 0.4199], ["O", "2c", 0.6055, 0.1929, 0.6214], ["O", "2c", 0.7092, 0.2011, 0.1152]], "relaxed_in": "r²SCAN+U (U = 2.3 eV on Co)", "starting_structure": "a calculated one from the Materials Project"}, "ground_state": {"method": "r²SCAN+U", "program": "dft", "energy_above_hull_meV_per_atom": 108}, "notes_on_the_results": {"notes": ["By their coarse meshes of k-points, the list's energies can be several meV off.", "Spins are parallel out to 5.00 Å, and opposed in all of the Co–Co pairs at 6.04 Å and in all at 7.84 Å. The spins form alternating (010) layers, 6.0 Å apart.", "This is the lowest state found from nine collinear starts. The list's distances and energies, per Co, are from rougher runs with fewer k-points, on the structure relaxed from parallel spins. With the full k-points, and relaxed only where that promised a gain, this state lies 2.3 meV per Co below parallel spins. Relaxing this order promised next to no gain, so its structure is the one to which the parallel start relaxed. The list leaves out further states, from 0.0 up.", "The electrons with a U may settle in several states, and this is the lowest that a search found in this cell."]}}